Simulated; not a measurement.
{"formula": "LiBNH5", "space_group": "Pbca", "property": "effective masses", "method": {"name": "r²SCAN+rVV10 without spin–orbit coupling or phonons, as the bare bands' conductivity masses, averaged over each edge's carriers at 300 K", "program": "The DFT code and BoltzTraP2 26.3.1", "known_error": "In our tests against HSE06 with spin–orbit coupling, r²SCAN's mean masses were 8% off for the electrons of 12 semiconductors and 13% off for the holes of nine, which were mostly too light."}, "notes": ["The layers lie in the ab plane.", "A carrier's mass is the harmonic mean over directions.", "The distance to the next band is the least at one k-point, among the states within 0.1 eV of the edge.", "Coordinates of k are in the reciprocal axes of the conventional cell.", "The remaining notes are on the crystal's structure and ground state.", "The gap in r²SCAN+rVV10 is typically 20 to 30% too narrow, by our tests."], "structure": {"cell": {"a": 5.075, "b": 6.856, "c": 13.385}, "sites": [["Li", "8c", 0.0732, 0.0516, 0.1745], ["B", "8c", 0.0441, 0.5986, 0.8503], ["N", "8c", 0.2056, 0.0667, 0.913], ["H", "8c", 0.0412, 0.561, 0.1778], ["H", "8c", 0.0977, 0.6927, 0.7749], ["H", "8c", 0.1295, 0.1962, 0.936], ["H", "8c", 0.141, 0.1832, 0.6072], ["H", "8c", 0.2576, 0.0079, 0.4771]], "relaxed_in": "r²SCAN+rVV10", "starting_structure": "a calculated one from the Materials Project"}, "values": {"electron_mass_mₑ": 0.6, "electron_masses_by_direction_mₑ": {"along c": 0.55, "along a": 0.61, "along b": 0.66}, "electron_mass_within_layers_mₑ": 0.63, "electron_density_of_states_mass_mₑ": 0.6, "effective_density_of_conduction_states_at_300_K_per_cm3": 1.2e+19, "conduction_bottom_at": "Γ", "distance_to_the_next_conduction_band_eV": 0.63, "hole_mass_mₑ": 2.6, "hole_masses_by_direction_mₑ": {"along a": 1.3, "along b": 3.2, "along c": 16}, "hole_mass_within_layers_mₑ": 1.9, "hole_density_of_states_mass_mₑ": 7.7, "effective_density_of_valence_states_at_300_K_per_cm3": 5.4e+20, "valence_top_at": "near k = (0.45, 0.06, 0)", "distance_to_the_next_valence_band_eV": 0.0}, "ground_state": {"method": "r²SCAN+rVV10", "program": "dft", "energy_above_hull_meV_per_atom": 35, "magnetic_order": "none"}, "run_times": {"this_property": ["r²SCAN+rVV10 single point with band energies, 7 runs (64 atoms, 24 k-points): from 11 s (bands at 1 k-point) to 33 s (bands at 320 k-points) on 16 vCPUs (AMD EPYC), summing to 2.3 min.", "BoltzTraP2, band interpolation and Boltzmann transport (64 atoms, 10 bands, 589 irreducible k-points): 19 s on 4 vCPUs (AMD EPYC).", "Together these used 38 vCPU-minutes."]}}